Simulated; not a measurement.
{"formula": "Fr2US4", "space_group": "I4/mmm", "property": "spin–orbit splittings at the band edges", "method": {"name": "r²SCAN with spin–orbit coupling", "program": "dft", "known_error": "In our tests on 11 semiconductors with no atom heavier than tellurium, r²SCAN's split-off energies were typically 5% under the measured ones (in Carrier and Wei, arXiv:cond-mat/0403409), while its gaps are usually too narrow, and its spin splittings have had only one test against measurement (Sakano et al., arXiv:1205.3005)."}, "notes": ["The bands, and so the gap, were made self-consistent with spin–orbit coupling, with no atom moved.", "The crystal has an inversion, which with time reversal keeps every level twofold, so no band's spins are split.", "Coordinates of k are in the reciprocal axes of the conventional cell.", "The remaining notes are on the crystal's structure and ground state.", "Nearly all the compounds of Fr from which the hull is built are copies of like elements' compounds, so a missing competing phase is likelier than usual.", "The ground state's two gaps alone don't show whether spin–orbit coupling has inverted the bands.", "With spin–orbit coupling a gap in r²SCAN+rVV10 is usually too narrow, unless the bands are inverted, so it needn't be nearer the real one than the gap without."], "caution": "Some of these results are doubtful; see the notes after them.", "values": {"r²SCAN_gap_without_the_coupling_eV": 0.76, "r²SCAN_gap_with_the_coupling_eV": 0.4, "valence_top_at": "zone-boundary point k = (0.5, 0.5, 0)", "conduction_bottom_at": "zone-boundary point k = (0.5, 0.5, 0)", "valence_spin_splitting_meV": 0, "valence_spin_splitting_coefficient_α_eV_Å": 0, "conduction_spin_splitting_meV": 0, "conduction_spin_splitting_coefficient_α_eV_Å": 0}, "structure": {"cell": {"a": 5.212, "c": 17.478}, "sites": [["Fr", "4e", 0, 0, 0.3487], ["U", "2a", 0, 0, 0], ["S", "4c", 0, 0.5, 0], ["S", "4e", 0, 0, 0.14]], "relaxed_in": "r²SCAN+rVV10", "starting_structure": "a guess, made by putting other elements into another crystal's structure, with its cell estimated from like compounds, by learned potentials and a fit to DFT's volumes"}, "ground_state": {"method": "r²SCAN+rVV10", "program": "dft", "energy_above_hull_meV_per_atom": 0, "magnetic_order": "none"}, "notes_on_the_results": {"notes": ["In so narrow a gap the coupling may have inverted the bands, which this calculation doesn't check.", "Without the coupling, the valence edge at the zone-boundary point k = (0.5, 0.5, 0) has three levels within 93 meV. With it, the second pair of levels there lies 62 meV lower than the first, and the third 95 meV lower. The closest fit to one threefold level has a split-off energy of 12 meV. That doesn't count as a value, since the fit misses one of the levels by 13 meV.", "Without the coupling, the conduction edge isn't a threefold level that lies clear of the other bands, so it gets no split-off energy.", "The remaining notes are on the crystal's structure and ground state.", "At its size, the gap in r²SCAN+rVV10 is typically 20 to 40% too narrow, by our tests, and can be under half the real one."]}, "run_times": {"this_property": ["r²SCAN single point, 2 runs (7 atoms): 12 s (36 k-points) and 28 s (147 k-points) on 4 vCPUs (Intel Xeon).", "r²SCAN single point with band energies, 2 runs (7 atoms, 100 k-points): 24 s (bands at 4 k-points) and 29 s (bands at 62 k-points) on 4 vCPUs (Intel Xeon).", "r²SCAN+SOC single point with band energies (7 atoms, 75 k-points, with a search for the band edges over many further k-points): 46 s on 16 vCPUs (AMD EPYC).", "Together these used 18 vCPU-minutes."]}}